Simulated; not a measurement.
{"formula": "MoSe2", "space_group": "P6_3/mmc", "property": "a dopant's or impurity's charge states, levels and formation energy", "of": {"defect": "Sb on Mo's site"}, "series": ["Guests on Mo's site in MoSe2 (P6_3/mmc)", "Sb on Mo's site in different crystals"], "results": {"r²SCAN+rVV10": {"method": {"name": "r²SCAN+rVV10 supercell at one k-point, searched from several starting structures in PBEsol, corrected for its size, and set against HSE06's band edges, with the energies of the states that are stable or nearly so from a larger supercell of 114 atoms at four k-points", "program": "VASP 6.6.1 for the supercells and the alignment of the band edges, and our DFT code for the host's permittivities, gap in HSE06 and competing phases, with our own scripts for the search, the relaxations and the size correction", "known_error": "As it's run here, 16 levels of single donors were 0.12 eV from measured ones on average, or 39% of their mean depth. It gave no value for 4 more, which may be the harder ones. The tests of the method as it's run here weren't blind: the calculation, and our rules for which values count, were refined after results on those cases had been seen, though nothing was fitted to them. With earlier builds and no larger supercell, a blind test missed our pass mark on 20 donors, whose depths were 0.15 eV from measured ones on average (75% of the mean depth). Formation energies were checked only for 8 interstitial 3d metals in Si, and were 0.43 eV (16%) from measured ones on average, and mostly too low.", "formation_energies": "They are VASP's, all raised by 0.01 eV, which is our DFT code's difference from it on single points at a charge of −1, each with its own elements. That is because VASP's PAW files here are lighter."}, "values": {"host_band_gap_in_HSE06_eV": 1.39, "stable_charges": [1, 0, -1, -2], "transition_levels": [{"charges": "+1/0", "above_valence_band_eV": 0.1, "below_conduction_band_eV": 1.29}, {"charges": "0/-1", "above_valence_band_eV": 0.46, "below_conduction_band_eV": 0.93}, {"charges": "-1/-2", "above_valence_band_eV": 1.24, "below_conduction_band_eV": 0.15}], "formation_energy_with_fermi_level_at_valence_band_top_eV": {"+1": 3.1, "0": 3.2, "-1": 3.66, "-2": 4.9}, "formation_energy_with_fermi_level_in_mid_gap_eV": 2.97, "growth_for_these_energies": {"favours_the_defect": "most", "chemical_potentials_from_elements_at_0_K_eV": {"Sb": -0.71, "Mo": -2.25}, "in_equilibrium_with": ["solid SbSe₂ (structure by analogy)"]}, "unpaired_electrons": {"+1": 2, "0": 1, "-1": 0, "-2": 1}, "capture_of_a_carrier": {"check_of_the_relaxation_energy": {"method": "r²SCAN+rVV10 in VASP, on its own structures, corrected for each cell's size", "in_the_first_supercell_at_one_k_point_eV": 0.04, "in_114_atoms_with_four_k_points_eV": 0.04}, "charge_before": 0, "captures": "electron", "zero_phonon_line_eV": 0.93, "relaxation_energy_eV": 0.04, "mean_phonon_energy_meV": null, "huang_rhys_factor": null, "classical_barrier_to_nonradiative_capture_eV": null, "emission_peak_if_radiative_eV": 0.89, "emission_width_at_300_K_eV": 0.11}}, "bader_charges": {"method": "Bader's partition of r²SCAN+rVV10's density in our DFT code, on VASP's structures and spins, in units of e. They are usually much smaller than formal charges.", "by_the_cell's_charge": {"+1": {"guest": 1.17, "atom_that_it_replaces": 1.07, "nearest_neighbours": [{"element": "Se", "count": 6, "mean_charge": -0.51, "in_the_perfect_crystal": -0.53}]}, "0": {"guest": 1.14, "atom_that_it_replaces": 1.07, "nearest_neighbours": [{"element": "Se", "count": 6, "mean_charge": -0.54, "in_the_perfect_crystal": -0.53}]}, "−1": {"guest": 1.11, "atom_that_it_replaces": 1.07, "nearest_neighbours": [{"element": "Mo", "count": 2, "mean_charge": 1.03, "in_the_perfect_crystal": 1.07}, {"element": "Se", "count": 6, "mean_charge": -0.57, "in_the_perfect_crystal": -0.53}]}, "−2": {"guest": 1.08, "atom_that_it_replaces": 1.07, "nearest_neighbours": [{"element": "Se", "count": 6, "mean_charge": -0.62, "in_the_perfect_crystal": -0.53}]}}}, "second_code": {"method": "Our DFT code repeated the stable states in r²SCAN+rVV10 as single points on VASP's structures and spins, with its own PAW files and its own energies of the elements. It then searched each for a lower electronic state, with the spin free and the atoms held. The structures, the band edges, any change in a larger supercell and any hydrogen-like estimate are taken from the first calculation, so those aren't checked.", "levels_above_valence_band": {"(+1/0)": {"VASP_eV": 0.1, "dft_eV": 0.11, "difference_as_percent_of_the_gap": 0.8}, "(0/−1)": {"VASP_eV": 0.46, "dft_eV": 0.47, "difference_as_percent_of_the_gap": 0.6}, "(−1/−2)": {"VASP_eV": 1.24, "dft_eV": 1.25, "difference_as_percent_of_the_gap": 0.6}}, "formation_energy_from_the_elements_in_mid_gap": {"VASP_eV": 4.5, "dft_eV": 4.51, "difference_as_percent": 0.1}, "search_by_charge": {"+1": "It found no state more than 0.05 eV lower.", "0": "It found no state more than 0.05 eV lower.", "−1": "It found no state more than 0.05 eV lower.", "−2": "It found no state more than 0.05 eV lower."}}, "g0w0": {"method": "Our DFT code ran G₀W₀ from r²SCAN, without spin–orbit coupling, on the host's own cell, with a k-mesh of 5×5×2, and on the defect's closed shells, with the supercell's 54 sites and one k-point. A closed shell's quasiparticle gives the level with the atoms held, and our own code corrects that for the cell's size, taking its charge as a point. It also adds the change that treating the layers as dielectric slabs makes to r²SCAN+rVV10's level in that cell. VASP's energy of the relaxation that follows is added where an electron leaves, and subtracted where one arrives. A level that takes several electrons at once is the mean of its steps. These levels weren't converged in the cell's size or checked against measurements, and a d or f level can depend strongly on the functional from which G₀W₀ starts.", "host's_gap_eV": 1.3, "levels": {"(0/−1)": {"r²SCAN+rVV10's_level_as_percent_of_HSE06's_gap": 33, "G₀W₀'s_level_above_its_valence_band_eV": 0.42, "as_percent_of_its_gap": 32, "steps": [{"from_charge": -1, "to_charge": 0, "G₀W₀'s_level_with_the_atoms_held_eV": 0.53, "r²SCAN+rVV10's_relaxation_energy_eV": 0.04, "change_in_a_larger_supercell_eV": -0.15}]}, "(−1/−2)": {"r²SCAN+rVV10's_level_as_percent_of_HSE06's_gap": 89, "G₀W₀'s_level_above_its_valence_band_eV": 1.22, "as_percent_of_its_gap": 94, "steps": [{"from_charge": -1, "to_charge": -2, "G₀W₀'s_level_with_the_atoms_held_eV": 1.33, "r²SCAN+rVV10's_relaxation_energy_eV": 0.08, "change_in_a_larger_supercell_eV": -0.04}]}}}}, "HSE06": {"method": {"name": "HSE06 supercell at one k-point, with the atoms relaxed from where r²SCAN+rVV10 left them after a search in PBEsol, and corrected for its size, with r²SCAN+rVV10's changes of energy in a larger supercell of 114 atoms at four k-points", "program": "Our DFT code, after the semilocal runs in VASP 6.6.1, with our own scripts for the search, the relaxations and the size correction", "known_error": "As it's run here, 19 levels of single donors were 0.10 eV from measured ones on average, or 32% of their mean depth. It gave no value for 1 more, which may be the harder ones. The tests of the method as it's run here weren't blind: the calculation, and our rules for which values count, were refined after results on those cases had been seen, though nothing was fitted to them. With an earlier build of VASP, no larger supercell and the atoms held, a blind test missed our pass mark on 20 donors, whose depths were 0.13 eV from measured ones on average (59% of the mean depth)."}, "values": {"host_band_gap_eV": 1.41, "stable_charges": [1, 0, -1, -2], "transition_levels": [{"charges": "+1/0", "above_valence_band_eV": 0.06, "below_conduction_band_eV": 1.35}, {"charges": "0/-1", "above_valence_band_eV": 0.39, "below_conduction_band_eV": 1.02}, {"charges": "-1/-2", "above_valence_band_eV": 1.21, "below_conduction_band_eV": 0.21}], "capture_of_a_carrier": {"check_of_the_relaxation_energy": {"method": "r²SCAN+rVV10 in VASP, on its own structures, corrected for each cell's size", "in_the_first_supercell_at_one_k_point_eV": 0.04, "in_114_atoms_with_four_k_points_eV": 0.04}, "charge_before": 0, "captures": "electron", "zero_phonon_line_eV": 1.02, "relaxation_energy_eV": 0.05, "mean_phonon_energy_meV": null, "huang_rhys_factor": null, "classical_barrier_to_nonradiative_capture_eV": null, "emission_peak_if_radiative_eV": 0.97, "emission_width_at_300_K_eV": 0.12}}}, "DD-RSH-CAM": {"method": {"name": "DD-RSH-CAM supercell at one k-point, with the atoms relaxed from where r²SCAN+rVV10 left them after a search in PBEsol, and corrected for its size, with r²SCAN+rVV10's changes of energy in a larger supercell of 114 atoms at four k-points", "program": "Our DFT code, after the semilocal runs in VASP 6.6.1, with our own scripts for the search, the relaxations and the size correction", "known_error": "As it's run here, 20 levels of single donors were 0.15 eV from measured ones on average, or 50% of their mean depth, and mostly too deep. The tests of the method as it's run here weren't blind: the calculation, and our rules for which values count, were refined after results on those cases had been seen, though nothing was fitted to them. With an earlier build of VASP, no larger supercell and the atoms held, a blind test missed our pass mark on 17 donors, whose depths were 0.19 eV from measured ones on average (79% of the mean depth)."}, "values": {"host_band_gap_eV": 1.38, "stable_charges": [1, 0, -1, -2], "transition_levels": [{"charges": "+1/0", "above_valence_band_eV": 0.07, "below_conduction_band_eV": 1.32}, {"charges": "0/-1", "above_valence_band_eV": 0.42, "below_conduction_band_eV": 0.96}, {"charges": "-1/-2", "above_valence_band_eV": 1.19, "below_conduction_band_eV": 0.19}], "capture_of_a_carrier": {"check_of_the_relaxation_energy": {"method": "r²SCAN+rVV10 in VASP, on its own structures, corrected for each cell's size", "in_the_first_supercell_at_one_k_point_eV": 0.04, "in_114_atoms_with_four_k_points_eV": 0.04}, "charge_before": 0, "captures": "electron", "zero_phonon_line_eV": 0.96, "relaxation_energy_eV": 0.05, "mean_phonon_energy_meV": null, "huang_rhys_factor": null, "classical_barrier_to_nonradiative_capture_eV": null, "emission_peak_if_radiative_eV": 0.91, "emission_width_at_300_K_eV": 0.13}}}}, "agreement": "The functionals r²SCAN+rVV10, HSE06 and DD-RSH-CAM agree that this defect can turn positive (a donor level) or negative (an acceptor level), and that it is stable at a charge of +1, 0, −1 and −2. A level counts here however deep it is, and needn't dope the crystal. Of the levels that can be compared, (0/−1) differs most: r²SCAN+rVV10, HSE06 and DD-RSH-CAM put it 33%, 28% and 30% of the way up their gaps, and differ by 5% of the gap. These results aren't independent: the hybrids start from r²SCAN+rVV10's structures and spins, or from each other's, and try no other charge, and r²SCAN+rVV10 takes HSE06's band edges.", "formation_energy_from_the_elements_in_mid_gap": {"about": "The guest comes from its element at 0 K, and any atom that it replaces returns to its own, so no compound limits their chemical potentials. The Fermi level is in the middle of HSE06's gap, and each method has its own lowest charge there. The elements have r²SCAN's structures and magnetic orders in each method, but for weak moments and moves worth under 0.05 eV, and any change that r²SCAN found in a larger supercell is added in each. Unless it's noted otherwise, the r²SCAN and rev-vdW-DF2 values are VASP's, shifted by our DFT code's difference from it on single points in r²SCAN. The HSE06 value comes from the same code and supercells as its levels, with no dispersion forces. The rev-vdW-DF2 value comes from single points in VASP on r²SCAN's structures and spins, at each charge within 0.5 eV of the lowest in r²SCAN. HSE06's and rev-vdW-DF2's formation energies haven't been checked against measurements. HSE06's value rests on elemental Mo, and a hybrid is poorly suited to a metal with partly filled d bands.", "r²SCAN+rVV10": {"program": "VASP, shifted towards our DFT code", "charge": -1, "energy_eV": 4.51}, "HSE06": {"program": "our DFT code", "charge": -1, "energy_eV": 4.53, "by_charge_with_fermi_level_at_valence_band_top_eV": {"+1": 4.79, "0": 4.84, "−1": 5.24, "−2": 6.44}}, "rev-vdW-DF2": {"program": "VASP, shifted towards our DFT code", "charge": -1, "energy_eV": 4.26}, "agreement": {"on_the_sign": "they agree", "spread_eV": 0.27, "spread_as_percent_of_the_mean_size": 6}}, "explaining_quantities": {"about": "These are for the first supercell, and the charges that came out stable, except those whose energy is only an estimate. Each functional relaxes from the last one's structure, and stops once it's predicted to gain under 8 meV more (16 in r²SCAN, after its first step), so distances may be a few hundredths of an Å off its own minimum, or still the last one's. One k-point can split bonds that should be equal, by as much as 6% for a soft centre in a narrow gap, and so a splitting of that size doesn't show a real distortion. A guest's move off its site may be false too. Orbitals are Kohn–Sham ones at the supercell's one k-point, which misses the band edges, and count from that functional's own valence-band top with no correction for the cell's charge, so they aren't transition levels. The nearest atoms needn't all be bonded.", "host_band_edges_on_r²SCAN+rVV10's_structure_with_the_mean_potentials_aligned": {"r²SCAN+rVV10": {"valence_band_top_eV": 0.0, "conduction_band_bottom_eV": 0.98}, "HSE06": {"valence_band_top_eV": -0.24, "conduction_band_bottom_eV": 1.15}}, "host_static_permittivity_in_r²SCAN_principal_values": [6.8, 16.4, 16.4], "r²SCAN+rVV10": {"moments_and_shares": "within VASP's atomic spheres", "nearest_atoms_of_the_replaced_atom_Å": {"Se": [2.52, 2.52, 2.53, 2.53, 2.53, 2.53]}, "by_charge": {"+1": {"nearest_atoms_Å": {"Se": [2.64, 2.65, 2.65, 2.65, 2.67, 2.67]}, "guest_off_its_site_Å": 0.06, "largest_move_of_a_host_atom_Å": 0.17, "the_cell's_moment_μB": 2, "moment_on_the_guest_μB": 0.0, "highest_filled_orbital": {"eV": -0.33, "percent_on_the_guest": 1}, "lowest_empty_orbital": {"eV": 0.0, "percent_on_the_guest": 1}}, "0": {"nearest_atoms_Å": {"Se": [2.62, 2.62, 2.63, 2.63, 2.73, 2.73], "Mo": [3.23, 3.24]}, "guest_off_its_site_Å": 0.18, "largest_move_of_a_host_atom_Å": 0.18, "the_cell's_moment_μB": 1, "moment_on_the_guest_μB": 0.0, "highest_filled_orbital": {"eV": 0.01, "percent_on_the_guest": 2}, "lowest_empty_orbital": {"eV": 0.35, "percent_on_the_guest": 3}}, "-1": {"nearest_atoms_Å": {"Se": [2.62, 2.62, 2.63, 2.63, 2.74, 2.74], "Mo": [3.17, 3.17]}, "guest_off_its_site_Å": 0.25, "largest_move_of_a_host_atom_Å": 0.2, "the_cell's_moment_μB": 0, "highest_filled_orbital": {"eV": 0.4, "percent_on_the_guest": 2}, "lowest_empty_orbital": {"eV": 0.94, "percent_on_the_guest": 10}}, "-2": {"nearest_atoms_Å": {"Se": [2.67, 2.67, 2.69, 2.69, 2.7, 2.7], "Mo": [3.33, 3.33]}, "guest_off_its_site_Å": 0.07, "largest_move_of_a_host_atom_Å": 0.2, "the_cell's_moment_μB": 1, "moment_on_the_guest_μB": 0.07, "highest_filled_orbital": {"eV": 0.88, "percent_on_the_guest": 10}, "lowest_empty_orbital": {"eV": 1.07, "percent_on_the_guest": 10}}}}, "HSE06": {"moments_and_shares": "Hirshfeld's and Voronoi's, in our DFT code", "nearest_atoms_of_the_replaced_atom_Å": {"Se": [2.51, 2.51, 2.51, 2.51, 2.52, 2.52]}, "by_charge": {"+1": {"nearest_atoms_Å": {"Se": [2.63, 2.63, 2.64, 2.64, 2.66, 2.66]}, "guest_off_its_site_Å": 0.06, "largest_move_of_a_host_atom_Å": 0.17, "the_cell's_moment_μB": 2, "moment_on_the_guest_μB": 0.05, "highest_filled_orbital": {"eV": -0.34, "percent_on_the_guest": 0}, "lowest_empty_orbital": {"eV": 0.35, "percent_on_the_guest": 3}}, "0": {"nearest_atoms_Å": {"Se": [2.61, 2.61, 2.61, 2.61, 2.72, 2.72], "Mo": [3.24, 3.24]}, "guest_off_its_site_Å": 0.18, "largest_move_of_a_host_atom_Å": 0.18, "the_cell's_moment_μB": 1, "moment_on_the_guest_μB": 0.03, "highest_filled_orbital": {"eV": -0.01, "percent_on_the_guest": 4}, "lowest_empty_orbital": {"eV": 0.75, "percent_on_the_guest": 5}}, "-1": {"nearest_atoms_Å": {"Se": [2.61, 2.61, 2.61, 2.61, 2.72, 2.72], "Mo": [3.18, 3.19]}, "guest_off_its_site_Å": 0.23, "largest_move_of_a_host_atom_Å": 0.2, "the_cell's_moment_μB": 0, "highest_filled_orbital": {"eV": 0.39, "percent_on_the_guest": 3}, "lowest_empty_orbital": {"eV": 1.38, "percent_on_the_guest": 10}}, "-2": {"nearest_atoms_Å": {"Se": [2.66, 2.66, 2.68, 2.68, 2.68, 2.68]}, "guest_off_its_site_Å": 0.05, "largest_move_of_a_host_atom_Å": 0.2, "the_cell's_moment_μB": 1, "moment_on_the_guest_μB": 0.09, "highest_filled_orbital": {"eV": 1.03, "percent_on_the_guest": 10}, "lowest_empty_orbital": {"eV": 1.55, "percent_on_the_guest": 7}}}}, "DD-RSH-CAM": {"moments_and_shares": "Hirshfeld's and Voronoi's, in our DFT code", "nearest_atoms_of_the_replaced_atom_Å": {"Se": [2.51, 2.51, 2.52, 2.52, 2.52, 2.52]}, "by_charge": {"+1": {"nearest_atoms_Å": {"Se": [2.64, 2.64, 2.64, 2.65, 2.67, 2.67]}, "guest_off_its_site_Å": 0.06, "largest_move_of_a_host_atom_Å": 0.18, "the_cell's_moment_μB": 2, "moment_on_the_guest_μB": 0.05, "highest_filled_orbital": {"eV": -0.33, "percent_on_the_guest": 0}, "lowest_empty_orbital": {"eV": 0.38, "percent_on_the_guest": 4}}, "0": {"nearest_atoms_Å": {"Se": [2.61, 2.61, 2.62, 2.62, 2.72, 2.72], "Mo": [3.24, 3.25]}, "guest_off_its_site_Å": 0.18, "largest_move_of_a_host_atom_Å": 0.19, "the_cell's_moment_μB": 1, "moment_on_the_guest_μB": 0.03, "highest_filled_orbital": {"eV": 0.0, "percent_on_the_guest": 4}, "lowest_empty_orbital": {"eV": 0.77, "percent_on_the_guest": 5}}, "-1": {"nearest_atoms_Å": {"Se": [2.61, 2.62, 2.62, 2.62, 2.72, 2.72], "Mo": [3.19, 3.19]}, "guest_off_its_site_Å": 0.23, "largest_move_of_a_host_atom_Å": 0.2, "the_cell's_moment_μB": 0, "highest_filled_orbital": {"eV": 0.39, "percent_on_the_guest": 3}, "lowest_empty_orbital": {"eV": 1.36, "percent_on_the_guest": 10}}, "-2": {"nearest_atoms_Å": {"Se": [2.66, 2.66, 2.68, 2.68, 2.68, 2.69]}, "guest_off_its_site_Å": 0.05, "largest_move_of_a_host_atom_Å": 0.2, "the_cell's_moment_μB": 1, "moment_on_the_guest_μB": 0.09, "highest_filled_orbital": {"eV": 0.98, "percent_on_the_guest": 10}, "lowest_empty_orbital": {"eV": 1.51, "percent_on_the_guest": 8}}}}}, "structure": {"host": {"relaxed_in": "r²SCAN+rVV10", "relaxed_by": "our DFT code", "cell": {"a": 3.305, "c": 13.093}, "sites": [["Mo", "2c", "1/3", "2/3", 0.25], ["Se", "4f", "1/3", "2/3", 0.6234]], "starting_structure": "a calculated one from the Materials Project"}, "defect_in_r²SCAN+rVV10": {"supercell_vectors_Å": [[9.916, 0.0, 0.0], [4.958, 8.588, 0.0], [0.0, 0.0, 13.093]], "the_16_nearest_atoms_from_the_guest_by_charge_Å": {"+1": [["Se", -0.06, 2.04, 1.68], ["Se", -0.07, 2.04, -1.68], ["Se", 1.73, -1.09, -1.68], ["Se", 1.73, -1.09, 1.68], ["Se", -1.8, -1.05, 1.67], ["Se", -1.8, -1.05, -1.67], ["Mo", 1.63, 2.96, 0.0], ["Mo", 3.38, -0.08, 0.0], ["Mo", -1.74, 2.95, 0.0], ["Mo", 1.69, -3.0, 0.0], ["Mo", -3.46, -0.06, 0.0], ["Mo", -1.77, -2.98, 0.0], ["Se", 3.24, 1.86, 1.63], ["Se", 3.24, 1.86, -1.64], ["Se", -3.34, 1.87, 1.64], ["Se", -3.34, 1.87, -1.64]], "0": [["Se", -0.19, 1.99, 1.7], ["Se", -0.19, 1.99, -1.7], ["Se", 1.63, -1.16, -1.7], ["Se", 1.63, -1.16, 1.7], ["Se", -1.89, -1.1, 1.64], ["Se", -1.89, -1.1, -1.64], ["Mo", 1.54, 2.85, 0.0], ["Mo", 3.24, -0.09, 0.0], ["Mo", -1.83, 2.9, 0.0], ["Mo", 1.6, -3.04, 0.0], ["Mo", -3.56, -0.11, 0.0], ["Mo", -1.87, -3.03, 0.0], ["Se", 3.16, 1.82, 1.65], ["Se", 3.16, 1.82, -1.65], ["Se", -3.44, 1.82, 1.64], ["Se", -3.44, 1.82, -1.64]], "-1": [["Se", -0.27, 1.97, 1.71], ["Se", 1.57, -1.22, -1.72], ["Se", 1.57, -1.22, 1.71], ["Se", -0.27, 1.97, -1.71], ["Se", -1.92, -1.11, 1.61], ["Se", -1.92, -1.11, -1.61], ["Mo", 1.44, 2.82, 0.0], ["Mo", 3.17, -0.16, 0.0], ["Mo", -1.9, 2.84, 0.0], ["Mo", 1.5, -3.06, 0.0], ["Mo", -1.93, -3.06, 0.0], ["Mo", -3.62, -0.15, 0.0], ["Se", 3.06, 1.77, 1.65], ["Se", 3.06, 1.77, -1.65], ["Se", -3.52, 1.79, 1.63], ["Se", -3.52, 1.79, -1.64]], "-2": [["Se", -1.74, -1.01, 1.75], ["Se", -1.74, -1.01, -1.75], ["Se", 0.06, 2.09, 1.69], ["Se", 1.84, -1.0, -1.7], ["Se", 0.06, 2.1, -1.69], ["Se", 1.84, -1.0, 1.7], ["Mo", -1.64, -2.9, 0.0], ["Mo", -3.33, 0.02, 0.0], ["Mo", -1.6, 2.97, 0.0], ["Mo", 1.77, -2.88, 0.0], ["Mo", 1.72, 3.0, 0.0], ["Mo", 3.47, -0.01, 0.0], ["Se", -3.24, 1.95, 1.64], ["Se", -3.24, 1.95, -1.64], ["Se", 0.07, -3.79, -1.64], ["Se", 0.07, -3.79, 1.64]]}}}, "notes": {"on all the methods": ["Charges from +1 to −3 were calculated, in a supercell of 54 atoms whose images lie 9.9 Å apart. There, at one mean-value k-point, away from Γ, VASP relaxed 51 defect structures with PBEsol, and then, with r²SCAN+rVV10, the best at each charge that the defect held. A relaxation stops, often at its first step in the second functional, once it is predicted to gain under 4 meV more in the first or 8 meV in the second (16 after its first step), and that gain is counted. One that runs out of steps may have up to 50 meV left. The size correction (after Kumagai and Oba) uses a static permittivity of 6.8 to 16.4 by axis. That correction takes the crystal as uniform, and served for the search's comparisons of sites, structures and spins in PBEsol and r²SCAN+rVV10, and for relaxation energies. For the formation energies and levels it was then replaced, in each functional and supercell, by a like correction for a Gaussian charge in a stack of dielectric slabs, one for each layer, with 0.6 Å of vacuum between them and the same overall permittivities. That includes a dipole across the nearest gap between layers, whose size was matched to the far atoms' potentials. None of the tests against measurements used the slabs. Of the structures in PBEsol, 28 began from random distortions, at charges of +1, 0, −1, −2 and −3. Where PBEsol left other forms near the best there, the lowest few were relaxed in r²SCAN+rVV10 too. That stage found no clearly lower state that is counted.", "Each layer's mean position in its plane was held, since in a supercell one defect can make whole layers slide, as it couldn't in a large crystal. That near the conduction-band bottom, and at so high a charge, (−1/−2) may not lie in the gap at all, given the error of the correction for the cell's size.", "Only the nearest neighbours are listed, so longer bonds may be left out.", "Every value leaves out spin–orbit coupling, which in r²SCAN+rVV10 hardly changes the host's gap.", "The host was relaxed with its symmetry kept. On a coarser k-mesh that both codes took, VASP's gap with the supercell's PAW files differs from our DFT code's in HSE06 by −0.001 eV (−0.1%), and in DD-RSH-CAM by +0.014 eV (+1.0%).", "DD-RSH-CAM's share of exact exchange comes from the electronic permittivity in r²SCAN, and wasn't made self-consistent. Fitted to the screening in the random-phase approximation on r²SCAN's bands, its inverse range is 1.35 Å⁻¹.", "The search can still miss a lower structure. In 91 settled defects of a random sample, twelve further random starting structures at each charge that they held lowered the least energy at some Fermi level by over 0.1 eV in 11, in r²SCAN's first supercell. The median of those falls was 0.4 eV (17% of the gap), and the largest 1.9 eV. Counting unstable charges too, 27 of 424 states fell by over 0.1 eV. This record's values include no such further random structures.", "To scale any error here, 0.1 eV is 7.2% of this crystal's gap in HSE06. The tests and other runs of ours that the methods' notes cite mostly used earlier builds of the programs."], "on r²SCAN+rVV10": ["Aligned by the mean electrostatic potential, HSE06's valence-band top lies 0.24 eV below r²SCAN+rVV10's, and its conduction-band bottom 0.18 eV above r²SCAN+rVV10's, whose gap is 0.98 eV with the supercell's settings. Unless it is said below, a deep level stays put while those edges move, so its depth changes by that edge's shift.", "With r²SCAN+rVV10, VASP also relaxed the states that are stable or nearly so in a larger supercell, of 114 atoms whose images lie 14.4 Å apart, and corrected them likewise. That changed their energies by −0.01 eV at +1, −0.15 eV at 0, −0.30 eV at −1 and −0.34 eV at −2. In that cell they and the perfect crystal were last relaxed with four k-points in place of one, which by itself changed their energies by up to 0.03 eV. The results include those changes, while the structures and the relaxation that follows a capture are the first cell's. Any other charge takes the change of the nearest one that was repeated. Counting from the valence-band top, the first cell alone gave (+1/0) at 0.24 eV; (0/−1) at 0.61 eV; (−1/−2) at 1.28 eV. A still larger cell might move (+1/0), (0/−1) and the formation energy by up to as much again, either way.", "At a charge of +1, with two unpaired electrons and 79% of the atoms' spin on five Mo, it has 6 Se at 2.64 to 2.67 Å, where Mo had 6 Se at 2.53 Å. At a charge of 0, with one unpaired electron and 72% of the atoms' spin on three Mo, it has 6 Se at 2.62 to 2.73 Å, where Mo had 6 Se at 2.53 Å. At a charge of −1, it has 6 Se at 2.62 to 2.74 Å and 2 Mo at 3.17 Å, where Mo had 6 Se at 2.53 Å and 2 Mo at 3.31 Å, and lies 0.3 Å off the site. At a charge of −2, with one unpaired electron, it has 6 Se at 2.67 to 2.70 Å, where Mo had 6 Se at 2.53 Å.", "At a charge of 0 the defect can capture an electron from the conduction-band bottom, which frees 0.93 eV. The atoms then move, by 1.5 amu^½ Å in mass-weighted distance, and give 0.04 eV to phonons, so the emission peaks at 0.89 eV. They relax too little within the cell for the phonons' energy to be told from noise, but by a classical estimate the band is 0.11 eV wide at half its height at 300 K. As it came, that energy is 22 meV, for a Huang–Rhys factor of 1.8, which is only for information. The two states' parabolas cross 4.8 eV up, which is the classical barrier to capture without light. Any error in HSE06's gap passes into these energies. With so little relaxation the barrier can't be told from noise either. In our tests of an earlier version of this method in GaN, emission peaks were 0.15 to 0.9 eV too low, or 4 to 26% of its gap.", "These numbers aren't settled, and are only for information. With the Fermi level at the valence-band top, the formation energy came out at 6.83 eV at a charge of −3.", "The level (+1/0) lies inside r²SCAN's own valence band, and would leave the gap if it moved with that edge to HSE06's. The level (−1/−2) lies inside r²SCAN's own conduction band, and would leave the gap if it moved with that edge to HSE06's. The level (+1/0) lies so near the valence-band top that the charge +1 may not be stable.", "The chemical potentials rest on energies at 0 K in r²SCAN+rVV10, by our DFT code, of the elements, the host and any competing phases, each relaxed within its symmetry and searched for lower magnetic states in small cells. Those phases were picked from lists of known and predicted crystals by earlier calculations and learned potentials' estimates, so one may have been missed. Unmeasured cells that seem to be only the host with a little of the guest weren't counted.", "The formation energy depends only on the difference between the two chemical potentials, and other pairs may give the same.", "The potentials depend on a compound of which our lists have no measured structure. If it isn't really so stable, the defect would usually cost less."], "on HSE06": ["Our DFT code then relaxed the perfect cell and seven of the defect's structures in HSE06, on the same lattice but without dispersion forces. The perfect cell's atoms moved by up to 0.02 Å, which gained 0.16 eV, and the defect's structures were given the same moves beforehand. The valence-band top and the gap of 1.41 eV are HSE06's by our DFT code for the crystal's own cell, whose atoms were relaxed likewise, but on a k-mesh and with its symmetry kept. That widened the gap by 0.02 eV.", "At each structure's end our DFT code searched for a lower electronic state, with the net spin free. The atoms were held in that search, so it can miss a state that is lower only once they have moved. For the states that count it found none more than 0.03 eV lower.", "With r²SCAN+rVV10, VASP also relaxed the states that are stable or nearly so in a larger supercell, of 114 atoms whose images lie 14.4 Å apart, and corrected them likewise. That changed their energies by −0.01 eV at +1, −0.15 eV at 0, −0.30 eV at −1 and −0.34 eV at −2. In that cell they and the perfect crystal were last relaxed with four k-points in place of one, which by itself changed their energies by up to 0.03 eV. HSE06 wasn't run in that cell, and its energies at those charges are given the same changes. A still larger cell might move a level by up to as much again, either way. Any other charge takes the change of the nearest one that was repeated.", "As the Fermi level rises through the gap, the defect's charge goes from +1 to 0, then −1, then −2. (+1/0) lies 0.06 eV above the valence-band top and 1.35 eV below the conduction-band bottom. (0/−1) lies 0.39 eV above the valence-band top and 1.02 eV below the conduction-band bottom. (−1/−2) lies 1.21 eV above the valence-band top and 0.21 eV below the conduction-band bottom.", "Counting from the valence-band top, the study from r²SCAN+rVV10's energies, in HSE06's gap of 1.39 eV on r²SCAN's structure, has (+1/0) at 0.10 eV; (0/−1) at 0.46 eV; (−1/−2) at 1.24 eV.", "At a charge of +1, with two unpaired electrons and 73% of the atoms' spin on five Mo, it has 6 Se at 2.63 to 2.66 Å, where Mo had 6 Se at 2.51 Å. At a charge of 0, with one unpaired electron and 71% of the atoms' spin on two Mo, it has 6 Se at 2.61 to 2.72 Å, where Mo had 6 Se at 2.51 Å. At a charge of −1, it has 6 Se at 2.61 to 2.72 Å and 1 Mo at 3.18 Å, where Mo had 6 Se at 2.51 Å and 1 Mo at 3.31 Å. At a charge of −2, with one unpaired electron, it has 6 Se at 2.67 Å, where Mo had 6 Se at 2.51 Å.", "The defect's own relaxation in HSE06 gained 0.00 eV at +1, 0.01 eV at 0, 0.01 eV at −1, 0.01 eV at −2 and 0.01 eV at −3.", "At a charge of 0 the defect can capture an electron from the conduction-band bottom, which frees 1.02 eV. The atoms then move, by 1.4 amu^½ Å in mass-weighted distance, and give 0.05 eV to phonons, so the emission peaks at 0.97 eV. They relax too little within the cell for the phonons' energy to be told from noise, but by a classical estimate the band is 0.12 eV wide at half its height at 300 K. As it came, that energy is 27 meV, for a Huang–Rhys factor of 1.8, which is only for information. The two states' parabolas cross 4.8 eV up, which is the classical barrier to capture without light. Any error in HSE06's gap passes into these energies. With so little relaxation the barrier can't be told from noise either. This hybrid's light, as it's calculated here, wasn't checked against measurement.", "The level (+1/0) lies so near the valence-band top that the charge +1 may not be stable."], "on DD-RSH-CAM": ["Our DFT code then relaxed the perfect cell and seven of the defect's structures in DD-RSH-CAM, on the same lattice but without dispersion forces. The perfect cell's atoms moved by up to 0.02 Å, which gained 0.14 eV, and the defect's structures were given the same moves beforehand. The valence-band top and the gap of 1.38 eV are DD-RSH-CAM's by our DFT code for the crystal's own cell, whose atoms were relaxed likewise, but on a k-mesh and with its symmetry kept. That widened the gap by 0.02 eV. DD-RSH-CAM's share of exact exchange falls from 100% at short range to 8% at long range, which is the inverse of the crystal's electronic permittivity, and is half way between at 0.4 Å. Where a band edge is made of d levels whose shell isn't full, DD-RSH-CAM's gap can be far too wide: by 1 to 3 eV in the monoxides from MnO to NiO (Liu et al., 2020, J. Phys.: Condens. Matter 32, 015502). In our tests it is 0.7 eV too wide in TiO₂, whose shell is empty, and in LiCoO₂, whose cobalt has no moment, it is 6.5 eV where HSE06 gives 4.2.", "At each structure's end our DFT code searched for a lower electronic state, with the net spin free. The atoms were held in that search, so it can miss a state that is lower only once they have moved. For the states that count it found none more than 0.03 eV lower.", "With r²SCAN+rVV10, VASP also relaxed the states that are stable or nearly so in a larger supercell, of 114 atoms whose images lie 14.4 Å apart, and corrected them likewise. That changed their energies by −0.01 eV at +1, −0.15 eV at 0, −0.30 eV at −1 and −0.34 eV at −2. In that cell they and the perfect crystal were last relaxed with four k-points in place of one, which by itself changed their energies by up to 0.03 eV. DD-RSH-CAM wasn't run in that cell, and its energies at those charges are given the same changes. A still larger cell might move a level by up to as much again, either way. Any other charge takes the change of the nearest one that was repeated.", "As the Fermi level rises through the gap, the defect's charge goes from +1 to 0, then −1, then −2. (+1/0) lies 0.07 eV above the valence-band top and 1.32 eV below the conduction-band bottom. (0/−1) lies 0.42 eV above the valence-band top and 0.96 eV below the conduction-band bottom. (−1/−2) lies 1.19 eV above the valence-band top and 0.19 eV below the conduction-band bottom.", "Counting from the valence-band top, the study from r²SCAN+rVV10's energies, in HSE06's gap of 1.4 eV, has (+1/0) at 0.10 eV; (0/−1) at 0.46 eV; (−1/−2) at 1.24 eV. That puts (+1/0) 1.29 eV, (0/−1) 0.93 eV and (−1/−2) 0.15 eV below HSE06's conduction-band bottom.", "At a charge of +1, with two unpaired electrons and 75% of the atoms' spin on five Mo, it has 6 Se at 2.64 to 2.67 Å, where Mo had 6 Se at 2.51 Å. At a charge of 0, with one unpaired electron and 75% of the atoms' spin on two Mo, it has 6 Se at 2.61 to 2.72 Å, where Mo had 6 Se at 2.51 Å. At a charge of −1, it has 6 Se at 2.61 to 2.72 Å and 1 Mo at 3.19 Å, where Mo had 6 Se at 2.51 Å and 1 Mo at 3.31 Å. At a charge of −2, with one unpaired electron and 46% of the atoms' spin on four Mo, it has 6 Se at 2.68 Å, where Mo had 6 Se at 2.51 Å.", "The defect's own relaxation in DD-RSH-CAM gained 0.01 eV at +1, 0.01 eV at 0, 0.01 eV at −1, 0.01 eV at −2 and 0.01 eV at −3.", "At a charge of 0 the defect can capture an electron from the conduction-band bottom, which frees 0.96 eV. The atoms then move, by 1.4 amu^½ Å in mass-weighted distance, and give 0.05 eV to phonons, so the emission peaks at 0.91 eV. They relax too little within the cell for the phonons' energy to be told from noise, but by a classical estimate the band is 0.13 eV wide at half its height at 300 K. As it came, that energy is 27 meV, for a Huang–Rhys factor of 2.0, which is only for information. The two states' parabolas cross 3.8 eV up, which is the classical barrier to capture without light. Any error in DD-RSH-CAM's gap passes into these energies. With so little relaxation the barrier can't be told from noise either. This hybrid's light, as it's calculated here, wasn't checked against measurement.", "The level (+1/0) lies so near the valence-band top that the charge +1 may not be stable."]}, "run_times": ["HSE06 single point, with a search for lower states, in our DFT code, 2 runs (54 atoms): 351 to 535 s each on 8 vCPUs (AMD EPYC, Intel Xeon).", "HSE06 relaxation, with a search for lower states, in our DFT code, 8 runs (54 atoms): 194 to 6,131 s each on 8 vCPUs (AMD EPYC, Intel Xeon).", "HSE06 band edges of the host in our DFT code (6 atoms): 7 s on 16 vCPUs (AMD EPYC).", "HSE06 relaxation of the host's own cell in our DFT code (6 atoms): 10 s on 8 vCPUs (AMD EPYC).", "HSE06 band edges of the host in our DFT code (6 atoms): 25 s on 8 vCPUs (Intel Xeon).", "DD-RSH-CAM single point, with a search for lower states, in our DFT code, 2 runs (54 atoms): 367 to 530 s each on 8 vCPUs (AMD EPYC, Intel Xeon).", "DD-RSH-CAM relaxation, with a search for lower states, in our DFT code, 8 runs (54 atoms): 278 to 6,714 s each on 8 vCPUs (AMD EPYC, Intel Xeon).", "DD-RSH-CAM band edges of the host in our DFT code (6 atoms): 7 s on 16 vCPUs (AMD EPYC).", "DD-RSH-CAM relaxation of the host's own cell in our DFT code (6 atoms): 13 s on 8 vCPUs (AMD EPYC).", "DD-RSH-CAM band edges of the host in our DFT code (6 atoms): 30 s on 8 vCPUs (Intel Xeon).", "HSE06 single point of a reference in our DFT code, 2 runs (1 to 2 atoms): 11 to 18 s each on 8 vCPUs (AMD EPYC).", "r²SCAN+rVV10 single point, with a search for lower states, in our DFT code, 5 runs (54 atoms): 107 to 707 s each on 8 vCPUs (AMD EPYC, Intel Xeon).", "r²SCAN+rVV10 single point of a reference in our DFT code, 2 runs (1 to 2 atoms): 4 to 10 s each on 8 vCPUs (AMD EPYC).", "G₀W₀ of the host in our DFT code (6 atoms): 16 s on 16 vCPUs (AMD EPYC).", "G₀W₀ of a doped supercell in our DFT code (54 atoms): 68 s on 16 vCPUs (AMD EPYC)."]}